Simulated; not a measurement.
{"formula": "Ba3Si2", "space_group": "Cmmm", "property": "electric field gradients and quadrupole couplings", "method": {"name": "r²SCAN", "program": "dft", "known_error": "These runs use the DFT code's usual PAW data, as the ground state did."}, "notes": ["The gradients are for atoms at rest. Vzz is the tensor's principal value of largest size. A coupling is the size of eQVzz/h, for the isotope's tabulated quadrupole moment Q (Stone, IAEA, INDC(NDS)-0833, 2021). A site's number counts its element's sites in the structure's order.", "The gradients are those of the magnetic state, whose order, uneven filling of the orbitals or slight distortion can give a site a gradient or an asymmetry that the structure's symmetry forbids. Where it makes a site's atoms differ, the largest is given. An NQR line leaves out the hyperfine field of that order, which would split it."], "caution": "Some of these results are doubtful; see the notes after them.", "values": {"sites": {"Ba1": {"Vzz_1e21_V_per_m2": 11.9, "asymmetry": 0.86, "Vzz_axis": "along a", "isotope": "137Ba", "quadrupole_coupling_size_MHz": 68.2, "highest_NQR_line_MHz": 38.1}, "Ba2": {"Vzz_1e21_V_per_m2": 5.47, "asymmetry": 0.12, "Vzz_axis": "along b", "isotope": "137Ba", "quadrupole_coupling_size_MHz": 31.2, "highest_NQR_line_MHz": 15.6}, "Si": {"Vzz_1e21_V_per_m2": -3.4, "asymmetry": 0.97}}}, "structure": {"cell": {"a": 4.202, "b": 17.428, "c": 5.115}, "sites": [["Ba", "2a", 0, 0, 0], ["Ba", "4j", 0, 0.3445, 0.5], ["Si", "4i", 0, 0.2096, 0]], "relaxed_in": "r²SCAN", "starting_structure": "a calculated one from the Alexandria database"}, "ground_state": {"method": "r²SCAN", "program": "dft", "energy_above_hull_meV_per_atom": 113, "magnetic_order": "antiferromagnetic"}, "notes_on_the_results": {"notes": ["At Si, a coarser mesh of k-points may change the gradient by up to a quarter, or by 0.04 × 10²¹ V/m² where it is small.", "Where the asymmetry is near 1, Vzz's sign and axis say little.", "The remaining notes are on the crystal's structure and ground state.", "The crystal lies 113 meV per atom above another structure of this formula, one built by analogy with a form of Ba₃Sn₂, in space group P4_32_12.", "Only some starts reach its moments, and DFT often gives such a metal moments that the real one lacks, so this one's may not be real."]}, "run_times": {"this_property": ["r²SCAN single point with electric field gradients (10 atoms, 1,120 k-points, spin-polarised): 61 s on 16 vCPUs (Intel Xeon).", "r²SCAN single point with electric field gradients on a coarser k-mesh as a check (10 atoms, 540 k-points, spin-polarised): 96 s on 4 vCPUs (Intel Xeon).", "Together these used 23 vCPU-minutes."]}}